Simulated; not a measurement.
{"formula": "Y10In3Sn3", "space_group": "P-62m", "property": "surface energy and work function", "of": {"face": "(1 0 -1 0)", "terminations": ["2 Y, with 2 Y at 0.72 Å and InSn at 1.22 Å beneath it as cut", "Y2InSn, with 2 Y at 1.86 Å beneath it as cut"]}, "method": {"name": "r²SCAN on a slab", "program": "dft", "known_error": "In our r²SCAN tests on four faces of Fe and Ni, work functions were 0.25 to 1.0 eV too low, and Fe's mean surface energy matched measurement; other magnets' are untested."}, "notes": ["The slab was started in the crystal's magnetic order, and no other was tried at the face.", "The surface stress is rough: in our test on one face of a metal, it went from 0.8 to 1.9 N/m with the mesh and the thickness.", "The slab's two sides differ, so its energy and stress are their means, and any pair of numbers is in the order of the terminations.", "The slab is bare and stoichiometric. A learned potential (PET-OMat) chose its cut and starting positions, from which r²SCAN relaxed it, with its middle held. A reconstruction may have been missed, and no other thickness was tried.", "The values leave out spin–orbit coupling."], "caution": "The crystal's structure or ground state is in some doubt; see the notes after the results.", "structure": {"cell": {"a": 8.964, "c": 6.696}, "sites": [["Y", "3f", 0.2404, 0, 0], ["Y", "3g", 0.7603, 0, 0.5], ["Y", "4h", "1/3", "2/3", 0.2462], ["In", "3f", 0.6027, 0, 0], ["Sn", "3g", 0.397, 0, 0.5]], "relaxed_in": "r²SCAN", "starting_structure": "a calculated one from the Alexandria database", "slab": {"atoms": 32, "thickness_A": 15.5, "surface_cell": {"a": 6.7, "b": 8.96, "gamma": 90.0}}}, "values": {"mean_surface_energy_J_per_m2": 1.13, "work_function_eV": [2.91, 3.35], "mean_tensile_surface_stress_averaged_over_directions_N_per_m": 0.7, "outer_atoms_move_out_from_slab_middle_A": [{"Y": -0.22}, {"Y": -0.02, "In": 0.05, "Sn": -0.02}]}, "ground_state": {"method": "r²SCAN", "program": "dft", "energy_above_hull_meV_per_atom": 0, "magnetic_order": "ferromagnetic"}, "notes_on_the_results": {"notes": ["The cut breaks 20.0 Y–Y (3.72 to 3.98 Å), 6.7 Y–In (3.11 to 3.20 Å) and 6.7 Y–Sn (3.10 to 3.23 Å) bonds per nm², for the two new faces together.", "The remaining notes are on the crystal's structure and ground state.", "DFT often gives a metal weak moments that the real one lacks, so this one's may not be real."]}, "run_times": {"this_property": ["The learned potential PET-OMat, first guess at the structure, which DFT may not use (16 atoms): 10 s on 4 vCPUs (AMD EPYC).", "The learned potential PET-OMat, screening and relaxations of candidate slabs, 3 runs (at most 96 atoms): from 86 s (1 face) to 4.9 min (12 faces) on 16 vCPUs (AMD EPYC), summing to 8.1 min.", "r²SCAN relaxation in a fixed cell, 5 runs (spin-polarised, cell with vacuum): from 4.5 min (32 atoms, 25 k-points, 5 steps) to 30 min (48 atoms, 20 k-points, 6 steps) on 16 vCPUs (Intel Xeon), summing to 68 min.", "r²SCAN relaxation in a fixed cell (96 atoms, 10 k-points, spin-polarised, cell with vacuum, 7 steps): 12 min on 32 vCPUs (AMD EPYC).", "r²SCAN single point, 9 runs (spin-polarised): from 1.9 min (16 atoms, 490 k-points) to 39 min (48 atoms, 35 k-points, cell with vacuum) on 16 vCPUs (Intel Xeon), summing to 1.9 h.", "r²SCAN single point (96 atoms, 21 k-points, spin-polarised, cell with vacuum): 11 min on 32 vCPUs (AMD EPYC).", "Together these used 63 vCPU-hours.", "These runs were for 6 cuts of its faces together."]}}